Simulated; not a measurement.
{"formula": "MnNi2Rh3", "space_group": "Cmmm", "property": "Bader charges", "method": {"name": "r²SCAN, with Bader's analysis of the density", "program": "our DFT code", "known_error": "In our tests on over 100 crystals, our DFT code's and VASP's mean charges of an element differed by 0.01 e in the median, and by about 0.3 e at most, in perchlorates, where our DFT code's match a calculation with all the electrons."}, "notes": ["Sites are numbered by element in the order of the structure's list, and are given only where an element's atoms differ by 0.05 e or more.", "A Bader charge is not an oxidation state: in a salt it's usually smaller, and in an alloy it also counts how the atoms share the space.", "Our own script averages the atoms' charges, and gives any maximum of the density on a bond between two like atoms of a non-metal or metalloid to those atoms.", "Electrons between the atoms, as in an electride, count as an atom's unless the density has a maximum there.", "The remaining notes are on the crystal's structure and ground state.", "r²SCAN can give a metal moments that are too large, or that the real one lacks, and can choose the wrong order."], "values": {"mean_charges_e": {"Mn": 0.86, "Ni": 0.13, "Rh": -0.37}, "charges_of_unlike_sites_e": {"Rh1": -0.45, "Rh2": -0.33}, "mean_basin_volumes_Å3": {"Mn": 9.8, "Ni": 10.7, "Rh": 15.0}}, "structure": {"cell": {"a": 3.758, "b": 11.368, "c": 3.563}, "sites": [["Mn", "2a", 0, 0, 0], ["Ni", "4i", 0, 0.3313, 0], ["Rh", "2c", 0.5, 0, 0.5], ["Rh", "4j", 0, 0.1696, 0.5]], "relaxed_in": "r²SCAN", "starting_structure": "a calculated one from the Alexandria database"}, "ground_state": {"method": "r²SCAN", "program": "our DFT code", "energy_above_hull_meV_per_atom": 44, "magnetic_order": "antiferromagnetic"}, "run_times": {"this_property": ["Our DFT code, r²SCAN single point with Bader charges (12 atoms, 540 k-points, spin-polarised): 46 s on 16 vCPUs (Intel Xeon)."]}}